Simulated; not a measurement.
{"formula": "Cu2ZnSiSe2S2", "space_group": "C2", "property": "point defect", "of": {"defect": "F on Se's site"}, "method": {"name": "r²SCAN supercell at one k-point, searched from several starting structures in PBEsol, corrected for its size, and set against HSE06's band edges", "program": "VASP 6.6.1, with our DFT code for the band edges and the permittivity, and pydefect 0.10.1 for the correction"}, "notes": ["Charges from +1 to −1 were calculated, in a supercell of 48 atoms whose images lie 10.1 Å apart. There, at one mean-value k-point, away from Γ, VASP relaxed eleven defect structures with PBEsol, and then, with r²SCAN, the best at each charge that the defect held. A relaxation stops, often at its first step in the second functional, once it is predicted to gain under 4 meV more in the first or 8 meV in the second, and that gain is counted. One that runs out of steps may have up to 50 meV left. The size correction (after Kumagai and Oba) uses a static permittivity of 9.2 to 10.2 by axis.", "F₂ is taken as no richer than at 1000 K and 1 bar, and all else is at 0 K.", "Only the nearest neighbours are listed, so longer bonds may be left out.", "The remaining notes are on the crystal's structure and ground state.", "r²SCAN puts Cu's and Ag's filled d levels too high, so such a compound's gap is typically 0.6 to 1.1 eV too narrow, and can close."], "values": {"host_band_gap_eV": 2.06, "stable_charges": [1, -1], "transition_levels": [{"charges": "+1/-1", "above_valence_band_eV": 1.63, "below_conduction_band_eV": 0.43}], "formation_energy_with_fermi_level_at_valence_band_top_eV": {"+1": 0.71, "-1": 3.97}, "formation_energy_with_fermi_level_in_mid_gap_eV": 1.73, "growth_for_these_energies": {"favours_the_defect": "most", "chemical_potentials_from_elements_at_0_K_eV": {"F": -4.14, "Se": -0.62}, "in_equilibrium_with": ["the phases into which the crystal would decompose, in its place", "solid Cu₄Si from our own calculations", "solid Cu₃SiSe₄ from OQMD", "solid SiSe₂ (structure by analogy)", "solid SiF₄ from the Materials Project"]}}, "structure": {"cell": {"a": 12.006, "b": 5.363, "c": 5.373, "beta": 116.04}, "sites": [["Cu", "4c", 0.2502, 0, 0.2811], ["Zn", "2a", 0, 0.4911, 0], ["Si", "2b", 0, 0.0148, 0.5], ["Se", "4c", 0.1277, 0.7682, 0.8631], ["S", "4c", 0.1204, 0.2381, 0.3859]], "relaxed_in": "r²SCAN", "starting_structure": "a calculated one from the Open Quantum Materials Database"}, "ground_state": {"method": "r²SCAN", "program": "our DFT code", "energy_above_hull_meV_per_atom": 10, "magnetic_order": "none"}, "notes_on_the_results": {"notes": ["Aligned by the mean electrostatic potential, HSE06's valence-band top lies 0.66 eV below r²SCAN's, and its conduction-band bottom 0.14 eV above r²SCAN's, whose gap is 1.25 eV with the supercell's settings. Unless it is said below, a deep level stays put while those edges move, so its depth changes by that edge's shift.", "The level (+1/−1) takes more than one electron at once (negative U), and there the charge 0 lies 0.40 eV higher by a hydrogen-like estimate.", "At a charge of +1, it has 1 Si at 1.62 Å, where Se had 1 Si at 2.30 Å, 2 Cu at 2.42 Å and 1 Zn at 2.47 Å (of which 2 Cu are now 3.32 to 3.37 Å away and 1 Zn is now 3.26 Å away), and lies 0.8 Å off the site. At a charge of −1, it has 1 Zn at 1.93 Å and 2 Cu at 2.21 to 2.33 Å, where Se had 1 Si at 2.30 Å, 2 Cu at 2.42 Å and 1 Zn at 2.47 Å (of which 1 Si is now 2.96 Å away), and lies 1.0 Å off the site.", "These energies put the crystal 10 meV per atom above its competing phases of other formulas, which is within the functional's error, so it is taken as level with them, which narrows the chemical potentials' range or fixes them."], "on_the_method": {"known_error": "Twenty donors' levels were 0.15 eV from measured ones on average, but the seven deeper than 0.1 eV were 0.4 off and the worst 1.4; formation energies were 0.5 eV off for Schottky and Frenkel pairs, nearly all in halides, and a like calculation of neutral oxygen vacancies was 0.8 eV off."}}, "run_times": {"this_property": ["Our DFT code, r²SCAN single point (8 atoms, 60 k-points): 18 s on 4 vCPUs (AMD EPYC 7R13).", "Our DFT code, HSE06 single point with band energies (8 atoms, 5×5×5 k-mesh, bands at 2 k-points): 68 s on 16 vCPUs (AMD EPYC).", "Our DFT code, r²SCAN single point with band energies (8 atoms, 128 k-points, bands at 4 k-points): 18 s on 4 vCPUs (Intel Xeon 6975P-C).", "Our DFT code, r²SCAN DFPT Γ-point phonons, permittivity and Born charges with their ground state (8 atoms, 128 k-points, further k-points of its own for the field's response): 6 s on one H100 GPU.", "pydefect, finite-size charge corrections, 13 runs: 2 to 3 s each on 4 vCPUs, summing to 27 s.", "Its runs, timed or not, include those on the perfect crystal, and any on an element, but not those behind its hull of competing phases."]}}